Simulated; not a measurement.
{"film": "amorphous In–Zn oxide (In:Zn = 2:1)", "defect": "one added F", "series": "Added F atoms in amorphous In–Zn oxide (In:Zn = 2:1), from site to site", "method": "Plane-wave PAW DFT in our DFT code, at the one k-point (¼, ¼, ¼) and at the film's own fixed lattice. r²SCAN found the structures, with the middle of a smooth cutoff at 330 eV in the searches and then at 540 eV. HSE06, DD-PBE0 and HISS are single points at those structures, at 510 eV. DD-PBE0 has 1/ε∞ = 0.246 of exact exchange, by the film's calculated ε∞, and HISS is a double range-separated hybrid. An even number of electrons was relaxed without spin, and then tested for a lower magnetic state in r²SCAN, but not in the hybrids. \"HSE06, relaxed\" is no single point, but has each structure converged again in HSE06. At each charge DFT relaxed starting structures about the site. Where a first round of those gave a form of the wanted sort, with an even number of electrons, a learned potential proposed more. The lowest form of that sort was taken, which needn't be the lowest in the cell. Where hops were searched, it then settled, step by step, into any lower minimum that it reaches with its charge kept, either over less than 0.2 eV or, if that minimum is no hop away, by a way no higher than its lowest hop. The film wasn't annealed about it. Only the ion F⁻ was searched, between the film's atoms or in the place of an O that it pushes out. The first starts lay within about 3.5 Å of the chosen O, and were followed wherever they relaxed to. A formation energy has the Fermi level at the same method's conduction edge, counts F from ½F₂ at rest, and has Kumagai and Oba's correction for a charge's images. The edges are from a 2×2×2 mesh through Γ. Electrons that spread over more than a quarter of the atoms are the band's, and give no value. Atoms' charges and spins, lengths and harmonic wavenumbers are r²SCAN's, the last with all but the defect's own atoms held. A free energy adds the ideal gases, those atoms' modes and an O₂'s spin states, less the chosen O's three modes for each O of the film that those atoms include or replace, and no other change in the film's vibrations or edges. To see whether the glass itself had relaxed, each of r²SCAN's forms was undone and relaxed, which can miss a gain. A form one hop away wasn't, and may include one. It's the end of a hop that was recorded, and others may end lower. In, Ga and Zn count as bonded to O, F or N within 2.65, 2.35 and 2.5 Å, and to Cl within 0.35 more. Two anions are bonded within 2.1 Å, or 2.3 with Cl. A metal's count of O leaves out an added O₂. Its bond to O is broken or made if it passes that length by 0.15 Å on both sides. Coordinates are in Å from the middle of the defect's anions, or from the O that has most of a lone hole, as are a form's distances to the chosen site and to other forms. The film's change leaves out any atom that is added or taken out, with its bonds.", "film's_making": "The film is modelled by 8 cubic, periodic and stoichiometric cells of 168 atoms, with no surface and no hydrogen of their own. A learned potential cooled each from a melt, at 30 K/ps from 1,900 to 700 K, at no pressure. Most compositions were cooled more slowly, but those like this one then tend to crystallise. r²SCAN relaxed the cells to zero pressure, though a cube keeps a shear stress of about 1 GPa, and aged them: it put a vacancy (neutral, and +2) or a proton at each O, or a hydride beside each metal atom, relaxed, undid that and relaxed again, and kept any form that was over 0.04 eV lower with no O–O or metal–metal bond. A wider search can still find lower ones. A sputtered or ALD film isn't made so, and its structure may differ.", "known_errors": "At 30 sites of ten such defects in three compositions, r²SCAN's search was repeated with up to twice the starts and other random shakes. Of their 55 forms, 51 kept their energy within 0.05 eV. The other four differed by 0.3 to 0.5 eV (20 to 35% of r²SCAN's mean gap), two each way, so a search can miss a lower form. In cells four times as large, relaxed again in r²SCAN at the lower cutoff and with no new search, 55 formation energies moved by 0.13 eV, and 39 levels by 0.12 (root mean squares; both about 9% of that gap). Those of charged added O, of two holes and of two trapped electrons moved by up to 0.5. At the same structures, 16 r²SCAN levels differed in VASP by 0.04 eV, and 47 formation energies by 0.08 (root mean squares; 3 and 6% of that gap).", "lab_check": "No energy or level of this defect in an amorphous film was compared with a measurement, so those and their trends with composition are unchecked. In crystals, the enthalpies of making ZnF₂ and GaF₃ from their metals' oxides and F₂, with O₂ given off, were compared with measured ones, at 298 K and with r²SCAN's harmonic modes. HSE06's were 2.5% off (0.05 eV for each F; a root mean square), within our bar of 0.2 eV, r²SCAN's and DD-PBE0's 3%, and HISS's 6%. HSE06's gap of amorphous InGaZnO₄ is 21% under measured ones, and DD-PBE0's and HISS's are 8 to 9% over.", "cell": {"atoms": "In48 Zn24 O96", "side_Å": 13.05, "film's_density_g/cm³": 6.48}, "site": "cell 1, site 95, an O that was chosen at random, apart from its cell's others", "cell's_gap_eV": {"r²SCAN": 0.94, "HSE06": 1.98, "DD-PBE0": 2.62, "HISS": 2.84, "HSE06, relaxed": 2.05}, "calculated_static_permittivity_in_the_correction": 14.2, "charges": [{"charge": "−1", "starting_structures": "45", "it_is": "a fluoride ion", "its_anions": [{"atom": "F", "its_metals_(and_how_many_O_each_has)": "In at 2.13 Å (4 O), In at 2.23 Å (6 O), In at 2.44 Å (4 O)", "Bader_charge_e": -0.8}], "from_the_chosen_site_Å": 1.95, "film's_change": {"furthest_move": "Zn by 0.89 Å", "move_over_0.5_Å": "1 Zn and 2 O", "bonds_broken": "1 Zn–O", "bonds_made": "1 In–O and 3 Zn–O"}, "atoms_within_3.5_Å_xyz": "F 0.00 0.00 0.00; In 1.65 1.25 -0.50; In 1.12 -1.80 0.72; In -2.32 -0.61 0.46; O -1.00 -2.11 0.96; O 0.67 0.73 -2.50; O 0.91 2.18 1.30; O -2.38 1.49 0.42; O 2.81 -0.20 0.44; Zn -0.80 2.77 0.71; O -2.53 -0.66 -1.64; O 1.80 -2.13 -1.32; O 0.99 -1.13 2.81; Zn -1.23 0.30 -2.94; In 0.72 0.96 3.22", "its_own_atoms'_wavenumbers_cm⁻¹": [410, 278, 189], "formation_energy_eV": {"r²SCAN": -3.09, "HSE06": -2.9, "DD-PBE0": -3.21, "HISS": -3.5, "HSE06, relaxed": -2.94}, "of_which_the_images'_correction_in_r²SCAN_eV": 0.05, "to_add_for_a_free_energy_eV": {"against": "1 bar of F₂", "100 °C": 0.33}}], "note_on_the_runs": "A run of rough relaxations has up to four, with the time of all and the steps of the longest.", "run_times": ["rough r²SCAN relaxations of a search, in our DFT code, 14 runs (168 to 169 atoms): 58 to 1,754 s each on 4 vCPUs (AMD EPYC, Intel Xeon).", "relaxations with a learned potential, and not DFT (169 atoms): 8 s on one shared H100.", "r²SCAN relaxation and single point, in our DFT code, 3 runs (168 to 169 atoms): 217 to 262 s each on 8 vCPUs (AMD EPYC, Intel Xeon).", "single points in HSE06, DD-PBE0, HISS, with the search for lower states, in our DFT code (169 atoms): 69 s on one H100.", "HSE06 relaxation and single point, in our DFT code (169 atoms): 40 s on one H100.", "r²SCAN force constants by finite differences, in our DFT code, 2 runs (168 to 169 atoms): 167 to 226 s each on 8 vCPUs (AMD EPYC).", "the molecule F₂ in each method, with its modes, in our DFT code (2 atoms): 208 s on 8 vCPUs (AMD EPYC 9755).", "single points in HSE06, DD-PBE0, HISS, with the search for lower states, in our DFT code (168 atoms): 57 s on one H200.", "HSE06 relaxation and single point, in our DFT code (168 atoms): 25 s on one H200.", "single points in r²SCAN, HSE06, DD-PBE0, HISS, with the search for lower states, in our DFT code (168 atoms): 126 s on one H200.", "single points in HSE06, with the search for lower states, in our DFT code (168 atoms): 40 s on one H200."]}